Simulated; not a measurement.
{"material": "amorphous SiO₂/largely crystalline HfO₂ with an oxide layer of 50% Mg and 50% Tm, at 3.6×10¹⁴ cations/cm²", "family": "thinner and thicker dipole layers between amorphous silica and largely crystalline hafnia", "design": {"dopant": "Mg", "codopant": "Tm", "share": 50, "cations": 4}, "added_cations_1e14_per_cm2": {"Mg": 1.81, "Tm": 1.81}, "method": "Learned potentials made this structure. NEP89 quenched the two films, and PET-MAD relaxed them, and then, with every mass set to 25 u, melted the middle of the stack at 5000 K, held it at 3200 K for 4.5 ps, cooled it to 1400 K in 9 ps and then to 100 K, and relaxed it. r²SCAN in our DFT code at 500 eV (PAW, Γ point, dipole correction) then relaxed it for up to 12 steps, towards 0.12 eV/Å. Atoms tagged 0 stayed where the potentials put them, and those tagged 2 moved as one body. The undoped stacks' and crystalline oxides' values were calculated beforehand in our DFT code, with the same PAW files. A threshold shift is the vacuum step of a blank, which is the same stack with a layer of HfO₂, less this stack's. The learned potential is poor for open 4f shells, so it melted Lu in place of Tm, and only the DFT relaxation tells the two apart. There Tm is trivalent, with its 4f electrons held in the core, so their levels are left out of the gap. The blank's layer has as many cations as this one. What HSE06 adds to the blank is taken from a blank with eight. No cell was tested for whether bonds still join the silica to the hafnia.", "check_against_measurements": "At this dose the method failed its check. With La, Al and Y, mean shifts from the blank were 0.165 V off, where predicting no shift gives 0.166, though the three came out in the measured order. From the stack with no layer, which wasn't the check's zero, they were 0.05 V off. The measured values were interpolated or scaled from other doses, and the other elements and quantities are unchecked at this one. Measured with Mg alone, in other stacks: −0.2 V (Ritzenthaler et al., ICICDT 2015) and −0.5 V (Sato et al., VLSI Symposium 2008), both at unknown doses. No measured shift was compared for Tm.", "limits": "There is no silicon channel, gate metal or fixed charge, and the layer was put at the interface by hand. The potentials have no explicit long-range electrostatics. PET-MAD's energies favour large dipoles more than r²SCAN's do, so it probably exaggerates differences between layers. The slab's free faces can set its gap. The melt's height is fixed by an assumed volume for each oxide, which the added thickness mostly repeats.", "note": "This is one small glass. Its step scatters from glass to glass by 0.6 to 1.2 V, depending on the layer, so only the mean of many is a prediction. A state's shares are as our DFT code divides it among the atoms, and another division would give other shares.", "caution": "Some of these results are doubtful; see the notes after them.", "zero_of_the_shifts": "The blank only adds HfO₂ to HfO₂, which should shift nothing, yet its vacuum step lies 0.21 ± 0.05 V from that of the stack with no layer, for an unknown cause. So the zero of these shifts is unsure by about that much, and those from the blank were mostly more negative than the measured ones.", "threshold_shift_of_all_cells_V": {"mean": -0.26, "standard_error": 0.084, "cells": 127, "mean_from_the_stack_with_no_layer": -0.047}, "r2SCAN": {"vacuum_step_hafnia_less_silica_eV": -0.655, "slab_gap_eV": 3.977, "highest_filled_state_shares": {"O": 0.94, "Si": 0.0, "Hf": 0.06, "Mg": 0.0, "Tm": 0.0}, "lowest_empty_state_shares": {"O": 0.58, "Si": 0.4, "Hf": 0.02, "Mg": 0.01, "Tm": 0.0}, "threshold_shift_V": -0.038, "largest_force_left_eV_per_angstrom": 0.085, "dopants": {"Mg": {"effective_coordination_number": 3.78, "oxygen_bond_angstrom": 1.992, "share_of_its_oxygens_on_Si": 0.75, "share_of_its_oxygens_on_Hf": 0.5}, "Tm": {"effective_coordination_number": 4.82, "oxygen_bond_angstrom": 2.179, "share_of_its_oxygens_on_Si": 0.56, "share_of_its_oxygens_on_Hf": 0.67}}, "Si_O_Si_bridges": 42, "oxygens_on_one_Si": 11, "O_O_bonds": 0}, "structure_from_the_learned_potentials": {"cell_angstrom": [10.5, 10.5, 28.0], "elements": "O Si O O Si O O O O O O O Si Si O O Si Si O O Si O O O O O O Si Si O Si Si O Si Si Si O Si O O O Si Si O O O O O Si Si O O Si Si O O O O O O Si O O O O Si O O O O Si O O O O Hf O O Hf O O O O O O O Hf O O O O O O Hf O O O O Hf O O O Hf Hf O O Hf Hf O O O O O O O O Hf O Hf O Hf Hf O Hf O Hf O Hf O Hf Hf O Hf O O Hf O Hf Hf O O Hf O Hf Mg Tm O O O Tm O Mg O", "tags": "111010100010011100000100100111111011000101011111000100100001010010110010122222112211112221212122112212111122211111121222122221212111212122211211111111111", "positions_angstrom": [[2.07, 2.554, 9.62], [2.093, 7.667, 12.222], [7.525, 9.738, 13.233], [10.174, 3.996, 5.499], [4.059, 2.618, 12.247], [6.128, 1.006, 5.976], [7.354, 1.512, 10.533], [4.032, 7.667, 8.6], [0.287, 7.834, 7.814], [8.171, 8.088, 8.164], [4.748, 1.94, 9.614], [9.475, 1.37, 5.89], [5.433, 10.312, 6.871], [3.607, 3.113, 9.485], [9.897, 9.041, 10.13], [9.84, 0.101, 12.362], [9.619, 8.668, 8.564], [2.504, 10.096, 7.132], [2.319, 4.42, 5.877], [2.261, 8.677, 6.33], [0.765, 8.012, 6.27], [6.97, 6.65, 10.313], [1.303, 0.606, 6.759], [10.314, 9.224, 5.659], [0.533, 7.847, 12.415], [5.412, 8.695, 6.553], [7.575, 3.194, 5.8], [6.512, 5.612, 14.437], [3.093, 10.148, 11.8], [3.795, 3.741, 11.055], [7.342, 5.74, 11.645], [8.587, 0.423, 13.302], [10.334, 1.278, 10.14], [4.936, 7.294, 7.296], [7.114, 2.609, 11.786], [0.67, 2.639, 10.466], [6.409, 2.52, 8.103], [6.594, 1.3, 9.164], [6.242, 6.45, 7.743], [10.31, 3.966, 10.016], [8.523, 5.543, 8.722], [0.022, 10.346, 10.928], [10.264, 0.127, 6.544], [8.067, 2.009, 12.984], [6.518, 7.073, 15.245], [2.984, 8.932, 12.867], [7.372, 4.107, 11.27], [6.1, 5.874, 12.793], [9.132, 2.937, 6.207], [0.816, 5.0, 6.131], [6.099, 10.469, 8.354], [2.464, 7.656, 10.597], [6.217, 2.586, 6.478], [9.75, 4.507, 8.596], [2.443, 6.271, 12.974], [9.269, 3.171, 7.811], [0.504, 5.069, 7.729], [4.152, 6.164, 6.419], [0.719, 6.55, 5.566], [4.132, 9.626, 10.646], [3.755, 4.588, 6.65], [0.859, 2.777, 12.078], [2.544, 9.824, 8.724], [3.454, 4.271, 8.214], [1.608, 7.975, 17.924], [7.463, 6.754, 8.736], [5.656, 2.525, 12.466], [6.152, 2.348, 16.147], [3.888, 0.28, 6.73], [4.923, 3.544, 6.151], [3.281, 8.663, 9.625], [9.679, 10.195, 8.006], [1.063, 5.664, 17.308], [2.814, 2.459, 20.481], [0.088, 2.451, 20.676], [4.218, 7.7, 20.971], [2.846, 0.702, 22.432], [8.098, 0.702, 22.433], [1.371, 2.85, 13.981], [1.0, 1.384, 15.162], [0.082, 5.947, 20.68], [8.092, 4.201, 22.447], [8.945, 5.961, 16.81], [4.036, 7.726, 18.825], [9.276, 4.409, 18.82], [4.151, 9.475, 16.832], [9.465, 4.198, 20.972], [2.842, 4.199, 22.442], [0.407, 0.696, 22.491], [1.613, 10.273, 11.168], [2.805, 5.945, 20.484], [6.663, 9.564, 16.474], [8.055, 5.945, 20.486], [7.828, 5.855, 18.464], [8.065, 2.461, 20.486], [0.088, 9.445, 20.672], [6.605, 0.515, 18.593], [1.552, 0.411, 17.827], [1.556, 2.45, 22.064], [8.094, 7.698, 22.437], [6.348, 4.727, 17.84], [5.653, 7.705, 22.501], [2.815, 9.488, 18.379], [10.329, 7.476, 17.062], [5.109, 4.86, 14.854], [0.856, 2.81, 17.612], [4.218, 4.202, 20.971], [6.806, 2.453, 22.068], [5.334, 9.45, 20.68], [7.712, 4.603, 14.623], [9.382, 0.548, 18.735], [9.095, 2.573, 16.438], [6.757, 7.659, 18.271], [3.804, 2.28, 16.829], [9.949, 7.564, 15.073], [0.403, 7.699, 22.496], [4.946, 4.009, 16.718], [5.658, 0.702, 22.494], [9.47, 7.696, 20.969], [5.651, 4.201, 22.5], [8.01, 9.616, 18.39], [4.224, 0.703, 20.968], [2.842, 7.698, 22.439], [6.802, 5.95, 22.072], [5.339, 2.454, 20.679], [10.252, 0.951, 16.734], [5.331, 5.953, 20.685], [5.349, 7.805, 16.936], [2.812, 9.449, 20.483], [2.748, 6.117, 18.297], [10.092, 4.216, 16.951], [9.433, 9.385, 16.824], [1.554, 9.446, 22.064], [4.094, 6.134, 16.816], [8.064, 9.449, 20.484], [2.562, 2.247, 18.367], [0.4, 4.197, 22.498], [9.475, 0.698, 20.966], [6.804, 9.45, 22.066], [3.974, 0.706, 18.845], [0.419, 4.346, 14.798], [1.55, 5.945, 22.068], [9.258, 7.666, 18.826], [5.419, 0.715, 17.125], [4.016, 5.255, 13.194], [8.101, 8.804, 15.02], [3.327, 3.359, 13.514], [8.919, 0.511, 14.895], [8.678, 6.151, 12.368], [10.396, 6.23, 13.523], [3.546, 4.189, 18.572], [7.748, 2.685, 15.06], [3.479, 1.115, 12.337]]}, "structure_after_r2SCAN": {"cell_angstrom": [10.5, 10.5, 28.0], "elements": "O Si O O Si O O O O O O O Si Si O O Si Si O O Si O O O O O O Si Si O Si Si O Si Si Si O Si O O O Si Si O O O O O Si Si O O Si Si O O O O O O Si O O O O Si O O O O Si O O O O Hf O O Hf O O O O O O O Hf O O O O O O Hf O O O O Hf O O O Hf Hf O O Hf Hf O O O O O O O O Hf O Hf O Hf Hf O Hf O Hf O Hf O Hf Hf O Hf O O Hf O Hf Hf O O Hf O Hf Mg Tm O O O Tm O Mg O", "tags": "111010100010011100000100100111111011000101011111000100100001010010110010122222112211112221212122112212111122211111121222122221212111212122211211111111111", "positions_angstrom": [[2.105, 2.558, 9.591], [2.128, 7.686, 12.201], [7.486, 9.94, 13.078], [10.174, 3.996, 5.499], [4.134, 2.618, 12.215], [6.128, 1.006, 5.976], [7.403, 1.548, 10.493], [4.032, 7.667, 8.6], [0.287, 7.834, 7.814], [8.171, 8.088, 8.164], [4.775, 1.929, 9.621], [9.475, 1.37, 5.89], [5.433, 10.312, 6.871], [3.637, 3.114, 9.475], [9.947, 9.043, 10.119], [9.889, 0.136, 12.323], [9.619, 8.668, 8.564], [2.504, 10.096, 7.132], [2.319, 4.42, 5.877], [2.261, 8.677, 6.33], [0.765, 8.012, 6.27], [6.924, 6.718, 10.27], [1.303, 0.606, 6.759], [10.314, 9.224, 5.659], [0.575, 7.894, 12.372], [5.412, 8.695, 6.553], [7.575, 3.194, 5.8], [6.537, 5.705, 14.308], [3.155, 10.153, 11.791], [3.848, 3.755, 11.029], [7.338, 5.791, 11.557], [8.614, 0.557, 13.187], [10.388, 1.269, 10.093], [4.936, 7.294, 7.296], [7.168, 2.686, 11.696], [0.704, 2.636, 10.425], [6.409, 2.52, 8.103], [6.594, 1.3, 9.164], [6.242, 6.45, 7.743], [10.325, 3.96, 10.004], [8.523, 5.543, 8.722], [0.083, 10.349, 10.904], [10.264, 0.127, 6.544], [8.188, 2.163, 12.861], [6.538, 7.168, 15.081], [3.044, 8.93, 12.852], [7.364, 4.176, 11.139], [6.097, 5.939, 12.674], [9.132, 2.937, 6.207], [0.816, 5.0, 6.131], [6.099, 10.469, 8.354], [2.484, 7.666, 10.581], [6.217, 2.586, 6.478], [9.75, 4.507, 8.596], [2.462, 6.273, 12.917], [9.269, 3.171, 7.811], [0.504, 5.069, 7.729], [4.152, 6.164, 6.419], [0.719, 6.55, 5.566], [4.171, 9.621, 10.623], [3.755, 4.588, 6.65], [0.928, 2.789, 12.023], [2.544, 9.824, 8.724], [3.454, 4.271, 8.214], [1.646, 8.096, 17.706], [7.463, 6.754, 8.736], [5.735, 2.562, 12.42], [6.17, 2.473, 15.983], [3.888, 0.28, 6.73], [4.923, 3.544, 6.151], [3.296, 8.672, 9.616], [9.679, 10.195, 8.006], [1.09, 5.791, 17.112], [2.848, 2.588, 20.272], [0.122, 2.579, 20.466], [4.252, 7.829, 20.762], [2.88, 0.83, 22.222], [8.132, 0.831, 22.223], [1.443, 2.9, 13.912], [1.035, 1.421, 15.026], [0.116, 6.076, 20.471], [8.126, 4.33, 22.237], [8.971, 6.073, 16.617], [4.074, 7.856, 18.609], [9.303, 4.539, 18.634], [4.145, 9.59, 16.614], [9.499, 4.326, 20.762], [2.876, 4.328, 22.232], [0.442, 0.824, 22.281], [1.672, 10.3, 11.168], [2.84, 6.073, 20.274], [6.651, 9.668, 16.273], [8.089, 6.074, 20.276], [7.861, 5.991, 18.266], [8.099, 2.59, 20.276], [0.123, 9.574, 20.463], [6.627, 0.644, 18.369], [1.564, 0.538, 17.67], [1.59, 2.578, 21.854], [8.129, 7.827, 22.227], [6.386, 4.864, 17.643], [5.688, 7.834, 22.292], [2.834, 9.615, 18.171], [10.356, 7.592, 16.874], [5.152, 4.934, 14.715], [0.888, 2.936, 17.439], [4.252, 4.33, 20.761], [6.841, 2.582, 21.859], [5.369, 9.578, 20.47], [7.766, 4.72, 14.454], [9.395, 0.663, 18.538], [9.118, 2.692, 16.286], [6.78, 7.79, 18.069], [3.789, 2.401, 16.602], [9.94, 7.665, 14.898], [0.438, 7.827, 22.286], [4.964, 4.116, 16.569], [5.692, 0.83, 22.284], [9.504, 7.825, 20.759], [5.685, 4.33, 22.29], [8.007, 9.73, 18.192], [4.258, 0.832, 20.758], [2.877, 7.827, 22.229], [6.836, 6.079, 21.862], [5.373, 2.583, 20.469], [10.252, 1.054, 16.598], [5.366, 6.082, 20.475], [5.348, 7.932, 16.749], [2.847, 9.577, 20.273], [2.777, 6.246, 18.085], [10.123, 4.328, 16.789], [9.419, 9.485, 16.635], [1.589, 9.574, 21.854], [4.104, 6.256, 16.604], [8.099, 9.577, 20.274], [2.591, 2.362, 18.17], [0.435, 4.326, 22.288], [9.509, 0.826, 20.756], [6.839, 9.579, 21.856], [4.013, 0.827, 18.628], [0.452, 4.397, 14.672], [1.585, 6.074, 21.858], [9.292, 7.781, 18.625], [5.426, 0.825, 16.912], [4.051, 5.268, 13.067], [8.098, 8.915, 14.837], [3.407, 3.374, 13.471], [8.911, 0.628, 14.778], [8.688, 6.226, 12.224], [10.39, 6.246, 13.426], [3.594, 4.312, 18.369], [7.778, 2.804, 14.924], [3.58, 1.11, 12.324]]}, "notes_on_the_results": {"known_limit": "Where our DFT code holds a lanthanide's 4f shell in the core, it uses pslibrary's PAW files with an added f projector. That projector was set by agreement with VASP, so a repeat in VASP isn't wholly independent. "}, "run_times": ["melt and quench of 2 cells with the learned potential PET-MAD, 64 runs (153 atoms): 1,889 to 3,567 s each on 4 vCPUs (AMD EPYC, Intel Xeon).", "r²SCAN relaxation in our DFT code, 128 runs (153 atoms): 100 to 646 s each on 16 vCPUs (AMD EPYC, Intel Xeon).", "HSE06 single point in our DFT code, 4 runs (153 atoms): 414 to 759 s each on 16 vCPUs (AMD EPYC)."]}